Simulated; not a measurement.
{"formula": "Ba2Au2Ge", "space_group": "C2/m", "property": "Mössbauer parameters", "of": {"nucleus": "197Au"}, "method": {"name": "r²SCAN", "program": "dft", "known_error": "Those of linear gold(I) were 11 to 38% too small, and those of square-planar gold(III) up to 1.9 mm/s off, most of all where the measured one is near zero."}, "notes": ["Spin–orbit coupling is left out, which can move the gradients at and beside Au. In our tests it moved some heavy elements' by next to nothing, and Bi's in Bi₂Se₃ by over half.", "The line was fitted to shifts from −1.47 to +2.45 mm/s, so one outside that range may be further off."], "values": {"sites": {"Au1": {"isomer_shift_mm_per_s": null, "quadrupole_splitting_mm_per_s": 4.13, "Vzz_1e21_V_per_m2": 36.1, "asymmetry": 0.71, "Vzz_axis": "at 90° to its shortest bond (to Ge)"}, "Au2": {"isomer_shift_mm_per_s": null, "quadrupole_splitting_mm_per_s": -3.59, "Vzz_1e21_V_per_m2": -33.0, "asymmetry": 0.4, "Vzz_axis": "towards a neighbouring Ge"}}}, "structure": {"cell": {"a": 12.234, "b": 4.536, "c": 12.269, "beta": 115.02}, "sites": [["Ba", "4i", 0.0941, 0, 0.3978], ["Ba", "4i", 0.2998, 0, 0.8659], ["Au", "4i", 0.0335, 0, 0.903], ["Au", "4i", 0.3722, 0, 0.3729], ["Ge", "4i", 0.4375, 0, 0.1793]], "relaxed_in": "r²SCAN", "starting_structure": "a calculated one from the Alexandria database"}, "ground_state": {"method": "r²SCAN", "program": "dft", "energy_above_hull_meV_per_atom": 46, "magnetic_order": "none"}, "notes_on_the_results": {"notes": ["The parameters are for atoms at rest. Velocities are for the γ ray of 77.3 keV. The splitting has the sign of eQVzz, for the ground level's tabulated quadrupole moment Q of +547 mb (Stone, IAEA, INDC(NDS)-0833, 2021). A site's number counts its element's sites in the structure's order.", "At Au1 the isomer shift comes out as +4.96 mm/s.", "At Au2 the isomer shift comes out as +6.55 mm/s.", "By Löwdin's projections in the DFT code, Au1's d orbitals hold 9.63 electrons, and dxy + dx²−y² − (dxz + dyz)/2 − dz² is −0.07, with z along the axis of Vzz; Au2's d orbitals hold 9.72 electrons, and dxy + dx²−y² − (dxz + dyz)/2 − dz² is +0.04, with z along the axis of Vzz. These counts move charge from anions to cations, so they compare only between sites with like neighbours, and to about 0.03 electron. A positive imbalance makes Vzz more positive, but uneven p orbitals, which aren't counted, often outweigh it.", "The isomer shift is against a source in Pt, from the density at the nucleus by a straight line that is fitted to the measured shifts of 12 sites. It misses those by nearly a fifth of their range, so the shift isn't given as a value."]}, "run_times": {"this_property": ["r²SCAN single point with electric field gradients (10 atoms, 1,512 k-points): 74 s on 16 vCPUs (Intel Xeon).", "r²SCAN single point with electric field gradients on a coarser k-mesh as a check (10 atoms, 588 k-points): 59 s on 4 vCPUs (Intel Xeon).", "r²SCAN single point (10 atoms, 384 k-points): 24 s on 16 vCPUs (AMD EPYC).", "Together these used 30 vCPU-minutes."]}}